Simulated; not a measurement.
{"formula": "Hf2TaRu5Si2", "space_group": "P4/mbm", "property": "optical response and colour of a metal", "method": {"name": "r²SCAN", "program": "dft", "known_error": "In our tests on 21 metals, its reflectance near 633 nm missed the measured one by 4 percentage points in the median, but by 19 to 28 in copper, TiN and AuAl₂, and in an earlier test by 38 in VN."}, "notes": ["The spectrum is that of independent particles, without local fields or spin–orbit coupling. The free electrons' damping isn't calculated, but taken as 0.1 eV. The transitions between bands are smeared by 0.1 eV, and their lifetimes, which would smooth peaks and dips, are left out.", "A reflectance is a flat surface's at normal incidence, and the colour is that of its mirror reflection in daylight. They and ε are means over polarisations. The film is free-standing and has that mean ε, and the sunlight is AM1.5G. The sphere is far smaller than the wavelength, and a value for a range is a mean over photon energy.", "The lowest plasmon is taken as the first energy at which ε₁ rises through zero with an ε₂ under 2, or under 5 if that zero is sharp. The strongest peak of energy loss can lie far higher. Over 8 eV ε₁ often grazes zero, so the plasmon can be many eV wide, and another zero could have counted. Its energy hasn't been tested against measurement."], "caution": "Some of these results are doubtful; see the notes after them.", "structure": {"cell": {"a": 9.606, "c": 3.308}, "sites": [["Hf", "4g", 0.1735, 0.6735, 0], ["Ta", "2a", 0, 0, 0], ["Ru", "2c", 0, 0.5, 0.5], ["Ru", "8j", 0.071, 0.2088, 0.5], ["Si", "4g", 0.3761, 0.8761, 0]], "relaxed_in": "r²SCAN", "starting_structure": "a guess, made by putting other elements into another crystal's structure, and relaxing or resizing it with learned potentials"}, "values": {"unscreened_plasma_energy_of_free_electrons_eV": 2.85, "least_unscreened_plasma_energy_over_polarisations_eV": 0.56, "polarisation_of_plasmon_and_onset": "along c", "lowest_plasmon_eV": 22.11, "interband_onset_eV": null, "reflectance_percent": {"450 nm": 55, "550 nm": 54, "633 nm": 52, "650 nm": 51}, "permittivity_at_633_nm": {"ε1": 25, "ε2": 23}, "interband_ε2": {"0.5 eV": 16, "0.75 eV": 9.0, "1 eV": 8.1, "1.25 eV": 11, "1.5 eV": 13, "2 eV": 24, "3 eV": 25, "5 eV": 15}, "colour_CIELAB": {"L*": 78, "a*": 0, "b*": -1, "C*": 1}, "sunlight_absorbed_by_an_opaque_piece_percent": 49, "daylight_through_a_10_nm_film_percent": 15, "width_of_hyperbolic_range_eV": 0.52, "absorption_of_a_small_sphere_in_water_um2_per_um3": {"400 to 700 nm": 7.0, "700 to 1350 nm": 2.9}, "mean_interband_ε2_from_800_to_2500_nm": 11}, "ground_state": {"method": "r²SCAN", "program": "dft", "energy_above_hull_meV_per_atom": 0, "magnetic_order": "none"}, "notes_on_the_results": {"notes": ["The free electrons' plasma energy is 2.85 eV (0.6 across c and 4.9 along c). The plasmon is given for light polarised along c, where the crystal conducts best. That polarisation's ε₁ first rises through zero at 0.97 eV, but with an ε₂ of 13 that is too damped to count as a plasmon. The lowest zero that is sharp, or has little loss, is the plasmon at 22.11 eV.", "Up to 8 eV, the mean ε₂ of the transitions between bands has a local peak of 27 at 2.3 eV. For light polarised along c, the ε₂ of the transitions between bands is already over 1 at 0.3 eV, the lowest energy that is looked at, so no onset is given. A clear window, in which it stays under 1 just above the plasmon, is looked for only where the plasmon lies under 5 eV.", "At 633 nm, depending on the polarisation, it reflects 55% across c and 46% along c, a contrast of 9 points.", "The absorption of a small sphere of it in water has no strong, clear peak between 0.5 and 5 eV, but rises to 35 μm² per μm³ by 5 eV. The sphere's plasmon needs ε₁ near −3.5 and a small ε₂.", "From 0.3 eV, the lowest energy that is looked at, to 0.82 eV the crystal is hyperbolic: ε₁ is negative for one polarisation and positive for another, and in both larger in size than ε₂. The loss matters least at 0.32 eV, where ε is 28 + 15i across c and −180 + 91i along c. Its upper end is set by the negative ε₁, and just beyond it ε is −13 + 13i along c.", "Its free electrons move almost only along one direction. Such a metal often opens a gap by a Peierls distortion, which needs a larger cell or less symmetry than the relaxation allows."]}, "run_times": {"this_property": ["r²SCAN single point with independent-particle optics (20 atoms, 224 k-points, 112-point k-mesh for the optics, 333 bands, k·p interpolation between the k-points): 9.7 min on 4 vCPUs (Intel Xeon)."]}}